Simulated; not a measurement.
{"title": "Solution and diffusion of N in amorphous Ru₃₇Ta₃₇N₂₆", "host": "amorphous Ru₃₇Ta₃₇N₂₆", "guest": "N", "method": "Plane-wave PAW DFT in VASP 6.6.1, as means over periodic cells of 100 to 120 atoms that learned potentials quenched. The learned potential PET-MAD-S 1.6 mapped the guest's sites and hops. r²SCAN chose among them, and relaxed the lowest site and the highest saddle. PBEsol and RPBE are single points on those structures, scaled to their own volumes of the host, and may themselves prefer others. The searches, relaxations and vibrations used 400 eV, the k-point (¼, ¼, ¼), Gaussian smearing of 0.15 eV and, for most elements, cheaper PAW files. The final single points used 500 eV, a shifted 2×2×2 mesh and smearing of 0.1 eV, extrapolated to none, with the files N_GW_new, Ru_pv, Ta_pv. Atoms were moved without spin. r²SCAN's final run was repeated from starting moments for the glass alone, and for another structure if that or a rough test of its own gained over 0.01 eV. The lower counts, and the other methods have no spin. r²SCAN favours moments, so a few μB in a cell needn't mean that the real glass is magnetic. The potential's own forces on the glass alone were subtracted from it, and we added weak springs against the glass's rearrangements, which it puts too low. Sites and tops were ranked by DFT's single points, less the potential's estimate of their further relaxation, and it also chose the steps of DFT's relaxations. The highest saddle was converged on DFT's forces, has a negative curvature along its mode, and was relaxed to both sides. The energies of the other sites and tops are r²SCAN's single points at structures that the potential relaxed, and so are too high, and can lie over the converged saddle. The chain's neighbours and jumps are all the potential's, and its sample of places is spread evenly over the potential's ranking.", "lab_check": "This sort of case hasn't been checked against measurements. For H in metallic glasses, the same calculation mostly gave barriers that were too high, by 30 to 80%, and too low a D.", "known_errors": "Six cells with H, O or F were repeated in r²SCAN in four ways: on a 3×3×3 mesh, at 600 eV with more exact PAW files, relaxed on the final settings, and in a second program (our DFT code). The activation energy of diffusion moved by at most 0.08 eV or 6%, and the solution energy by at most 0.03 eV or 14% for H, and 0.11 eV or 3% for O and F. The search can err by more. A harder map, from another seed, changed neither energy in three cells with H. In six with O or F it left the solution energy alone, and changed the activation energy by −7 to +3%, or once by −13% through a fall of the glass's own. In three with Cl it moved the solution energy by −0.9 to +0.2 eV (up to 70%), and the activation energy by −8 to +39%. Relaxing four more sites in DFT gave a lower total energy in 2 of 12 cells with O or F, by 8 and 24% of the activation energy, perhaps through falls of the glass's own. No other guest had these tests. They came before a further search, with the guest in each host atom's place, which a cell names if it had it. Between the cells of one glass, the activation energy of diffusion has a standard deviation of about 15%. The solution energy's is 0.06 eV for H in alloys and 0.2 eV in nitrides and carbides (of a typical 0.4 eV), 0.2 to 0.3 eV for N, O and F (about 10%), 0.3 to 0.4 eV for B, C and Cl (35 to 50%), and 0.2, 0.45 and 0.7 eV for He, S and Ar (about 20%). Br's is 0.7 eV, as large as its typical value. A smaller difference between two hosts may be chance.", "the_host": {"cells": "3 periodic cells with no surface, chosen from four or five for a low energy and no strong Bragg peak, though so small a cell can be partly ordered or demixed. Learned potentials quenched them from the melt (NEP89, under 1 GPa, at about 40 and 100 K/ps), with springs to keep hot anions from pairing. The learned PET-MAD-S 1.6 annealed each briefly and kept whichever of 540 or more local disturbances, swaps of unlike atoms among them, lowered it, and r²SCAN relaxed it to about zero stress, in our DFT code, which also gave its density and modulus. Such a glass can still settle further, and a deposited film can be more porous, less pure or crystalline.", "atoms_in_a_cell": {"N": 28, "Ru": 40, "Ta": 40}, "density_g_cm3": 13.24, "rough_bulk_modulus_GPa": 230.0}, "definitions": "The guest is one added, neutral atom in a cell of fixed size. No atom is taken out, so a slow reaction with the film could end lower. Its solution energy is that of the lowest site found, over the glass and one atom's share of N₂ gas, in the same method. The activation energy of permeation is that of the highest saddle on the lowest chain of hops found that repeats without end, in whichever direction is easiest, from the same zero, and can be negative. That of diffusion is the difference of the two. Both are for a dilute guest that has found the lowest site, with no pores, surfaces or other guests, and none of the three includes vibrations. A chain restores the glass once in each period, so any easier way that leaves it changed, as by trading places with its atoms, is missed. Sites at which the potential shows that the glass has had a fall of its own aren't used. Where DFT still finds that the glass's moves at the site or the saddle lower it without the guest, that energy counts from the lower glass. The guest's own damage can hide such a fall, and none is taken out of the total energies of the chain and the other places. Vibrations are the guest's own, harmonic, with the host held, and at the saddle the two highest count. All three can be real there, since the unstable mode also moves the host. A zero-point term is to be added to its energy. D can be off by several orders of magnitude, and by most when cold. It's the chain's mean squared jump times the quantum harmonic rate from the lowest site over the highest saddle, with no tunnelling, no other sites filled and no other saddles. Its mean over the cells is geometric. A partial volume comes from the rise in pressure and the host's rough bulk modulus, and so does the estimated change at a relaxed volume, which isn't included in any value. Neighbours are at most 15% farther than the nearest atom, or 28% once each distance is divided by the sum of the two covalent radii. atoms_near gives the x, y and z from the guest, in Å, of the atoms within 3.4 Å. Charges are Bader's.", "means_over_the_cells": {"solution_energy_eV": {"r²SCAN": -1.27, "PBEsol": -1.38, "RPBE": -0.72}, "activation_energy_of_permeation_eV": {"r²SCAN": 0.92, "PBEsol": 0.71, "RPBE": 1.29}, "activation_energy_of_diffusion_eV": {"r²SCAN": 2.19, "PBEsol": 2.1, "RPBE": 2.01}, "zero-point_terms_eV": {"r²SCAN": {"solution_energy": 0.02, "activation_energy_of_permeation": -0.01, "activation_energy_of_diffusion": -0.03}}, "log10_of_D_in_m²_per_s": {"25 °C": {"r²SCAN": -43.4, "PBEsol": -41.8, "RPBE": -40.3, "spread": 3.0}, "100 °C": {"r²SCAN": -36.0, "PBEsol": -34.7, "RPBE": -33.5, "spread": 2.4}, "400 °C": {"r²SCAN": -22.8, "PBEsol": -22.1, "RPBE": -21.5, "spread": 1.3}}, "log10_of_the_ideal_gas's_pressure_in_bar_that_half_fills_the_lowest_site": {"25 °C": {"r²SCAN": -34.0, "PBEsol": -37.7, "RPBE": -15.3, "spread": 22.5}, "100 °C": {"r²SCAN": -25.3, "PBEsol": -28.3, "RPBE": -10.3, "spread": 17.9}, "400 °C": {"r²SCAN": -10.0, "PBEsol": -11.7, "RPBE": -1.7, "spread": 9.9}}}, "methods_agree_on_the_sign_of": {"solution_energy": true, "activation_energy_of_permeation": true}, "methods'_spread_as_a_%_of_the_activation_energy_of_diffusion": 8, "by_cell": {"cell 1": {"search": "On the potential, 220 starts, 100 shakes of the lower sites and 371 rough paths gave sites at 165 places over 1 Å apart, and 72 saddles. No saddles were found to join 7 of the paths that were refined, which count by their highest points.", "solution_energy_eV": {"r²SCAN": -1.05, "PBEsol": -1.19, "RPBE": -0.55}, "activation_energy_of_permeation_eV": {"r²SCAN": 0.85, "PBEsol": 0.66, "RPBE": 1.26}, "activation_energy_of_diffusion_eV": {"r²SCAN": 1.91, "PBEsol": 1.85, "RPBE": 1.81}, "r²SCAN": {"lowest_site": {"neighbours_Å": "Ta 1.97, Ta 2.02, Ta 2.04, Ru 2.24, Ru 2.27", "charge_e": -1.46, "cell's_moment_μB": {"with_the_guest": 0.0, "glass_alone": 0.0}, "wavenumbers_per_cm": "334, 594, 750", "partial_volume_Å³": 7.8, "estimated_change_at_a_relaxed_volume_eV": -0.08, "host's_largest_move_Å": "Ta 0.34", "without_the_guest": "the glass relaxes back", "atoms_near": "Ta 1.63 -1.11 -0.13; Ta -2.00 0.27 0.05; Ta 0.68 1.88 -0.39; Ru -0.44 -0.80 2.05; Ru -0.20 -0.17 -2.25; N -1.61 -1.88 0.59; Ru -0.10 2.08 2.27; Ta -1.69 -2.17 -1.58; Ru 1.84 0.39 2.71; Ru 3.30 0.67 0.40"}, "highest_saddle": {"neighbours_Å": "Ru 1.90, Ru 1.90, Ru 2.13, Ta 2.15, Ta 2.46", "charge_e": -1.22, "cell's_moment_μB": {"with_the_guest": 0.0, "glass_alone": 0.0}, "wavenumbers_per_cm": "218i, 377, 799", "partial_volume_Å³": 9.7, "estimated_change_at_a_relaxed_volume_eV": -0.11, "host's_largest_move_Å": "Ru 0.42", "without_the_guest": "the glass relaxes back", "atoms_near": "Ru 0.40 1.85 0.11; Ru -0.69 -1.73 0.38; Ru -1.74 0.46 -1.14; Ta 2.03 -0.71 -0.09; Ta -1.79 0.56 1.59; Ru 0.84 0.20 2.35; Ru 1.17 0.64 -2.34; Ru -0.35 -1.58 -2.62"}, "total_energies_over_the_lowest_site's_on_the_searches'_settings_eV": {"an_even_sample_of_the_places": [["2 Ru, 4 Ta", 0.81], ["1 Ru, 4 Ta", 1.02], ["1 Ru, 4 Ta", 0.93], ["2 Ru, 2 Ta", 1.49], ["3 Ru, 2 Ta", 1.38], ["2 Ru, 3 Ta", 2.11], ["1 N, 2 Ru, 3 Ta", 2.64], ["1 N, 3 Ta", 3.26], ["1 N, 1 Ru, 2 Ta", 3.17], ["1 N, 3 Ta", 3.92]], "one_period_of_the_chain": [{"from": "5 Ru, 1 Ta", "site_eV": 0.98, "jump_Å": 1.8, "through": "3 Ru, 2 Ta", "converged_saddle_eV": 1.96}, {"from": "3 Ru, 2 Ta", "site_eV": 1.61, "jump_Å": 1.8, "through": "2 Ru, 3 Ta", "top_eV": 1.95}, {"from": "3 Ru, 3 Ta", "site_eV": 0.4, "jump_Å": 1.6, "through": "2 Ru, 3 Ta", "top_eV": 1.61}, {"from": "2 Ru, 2 Ta", "site_eV": 1.5, "jump_Å": 2.3, "through": "1 Ru, 3 Ta", "top_eV": 2.01}, {"from": "2 Ru, 3 Ta", "site_eV": 0.15, "jump_Å": 0.8, "through": "1 Ru, 3 Ta", "top_eV": 0.54}, {"from": "2 Ru, 3 Ta", "site_eV": 0.63, "jump_Å": 0.1, "through": "2 Ru, 3 Ta", "top_eV": 0.67}, {"from": "2 Ru, 3 Ta", "site_eV": 0.7, "jump_Å": 2.5, "through": "2 Ru, 2 Ta", "rough_path's_top_eV": 1.89}, {"from": "3 Ru, 2 Ta", "site_eV": 1.73, "jump_Å": 1.5, "through": "2 Ru, 3 Ta", "top_eV": 2.15}, {"from": "3 Ru, 2 Ta", "site_eV": 1.71, "jump_Å": 1.1, "through": "3 Ru, 2 Ta", "top_eV": 1.77}, {"from": "4 Ru", "site_eV": 1.17, "jump_Å": 1.6, "through": "5 Ru", "top_eV": 2.09}, {"from": "5 Ru", "site_eV": 2.21, "jump_Å": 1.0, "through": "5 Ru, 1 Ta", "top_eV": 2.22}, {"from": "5 Ru, 1 Ta", "site_eV": 1.25, "jump_Å": 1.3, "through": "3 Ru, 1 Ta", "top_eV": 1.46}]}}}, "cell 2": {"search": "On the potential, 220 starts, 100 shakes of the lower sites and 472 rough paths gave sites at 161 places over 1 Å apart, and 70 saddles. No saddles were found to join 8 of the paths that were refined, which count by their highest points.", "solution_energy_eV": {"r²SCAN": -1.32, "PBEsol": -1.54, "RPBE": -0.84}, "activation_energy_of_permeation_eV": {"r²SCAN": 0.94, "PBEsol": 0.84, "RPBE": 1.28}, "activation_energy_of_diffusion_eV": {"r²SCAN": 2.25, "PBEsol": 2.38, "RPBE": 2.12}, "r²SCAN": {"lowest_site": {"neighbours_Å": "Ta 2.05, Ta 2.05, Ta 2.09, Ru 2.17", "charge_e": -1.45, "cell's_moment_μB": {"with_the_guest": 0.0, "glass_alone": 0.0}, "wavenumbers_per_cm": "438, 481, 627", "partial_volume_Å³": 0.8, "estimated_change_at_a_relaxed_volume_eV": -0.01, "host's_largest_move_Å": "Ta 0.38", "without_the_guest": "the glass relaxes back", "atoms_near": "Ta 0.56 -0.96 1.72; Ta -1.17 1.60 -0.53; Ta 1.53 0.26 -1.40; Ru 0.92 1.59 1.15; N -0.32 1.13 -2.37; N -1.53 -1.42 1.74; N 0.95 -1.26 -2.76; Ru 3.16 -0.18 0.57; N 0.87 -2.91 1.17"}, "highest_saddle": {"neighbours_Å": "Ta 1.93, Ru 1.98, Ta 2.12", "charge_e": -1.29, "cell's_moment_μB": {"with_the_guest": 0.0, "glass_alone": 0.0}, "wavenumbers_per_cm": "193i, 565, 647", "partial_volume_Å³": 9.6, "estimated_change_at_a_relaxed_volume_eV": -0.11, "host's_largest_move_Å": "N 0.63", "without_the_guest": "the glass relaxes back", "atoms_near": "Ta -1.25 -0.12 1.46; Ru 0.54 -1.91 -0.07; Ta 1.05 1.81 -0.32; N -0.36 1.64 -1.83; Ru -1.63 -0.01 -1.92; Ru 2.61 -0.29 -0.21; N 0.06 0.27 2.97; Ta -1.99 2.21 -0.42; Ta 1.98 0.27 2.29; Ru -0.10 2.23 2.07; Ru 0.82 -1.49 -2.61; N -2.89 1.13 1.11"}, "total_energies_over_the_lowest_site's_on_the_searches'_settings_eV": {"an_even_sample_of_the_places": [["2 Ru, 3 Ta", 0.51], ["3 Ru, 2 Ta", 1.21], ["3 Ru, 2 Ta", 1.51], ["3 Ru, 2 Ta", 1.46], ["4 Ru, 2 Ta", 2.09], ["3 Ru, 2 Ta", 2.23], ["1 Ru, 3 Ta", 2.75], ["1 N, 3 Ta", 3.18], ["1 N, 1 Ru, 3 Ta", 3.71], ["1 N, 3 Ta", 3.78]], "one_period_of_the_chain": [{"from": "2 Ru, 3 Ta", "site_eV": 1.31, "jump_Å": 2.5, "through": "2 Ru, 2 Ta", "converged_saddle_eV": 2.21}, {"from": "2 Ru, 3 Ta", "site_eV": 0.54, "jump_Å": 0.6, "saddle": "none on the potential"}, {"from": "1 Ru, 4 Ta", "site_eV": 1.17, "jump_Å": 0.1, "through": "1 Ru, 4 Ta", "top_eV": 1.16}, {"from": "1 Ru, 4 Ta", "site_eV": 1.07, "jump_Å": 1.3, "saddle": "none on the potential"}, {"from": "3 Ru, 2 Ta", "site_eV": 1.56, "jump_Å": 2.3, "through": "2 Ru, 1 Ta", "converged_saddle_eV": 1.99}, {"from": "4 Ru, 2 Ta", "site_eV": 1.56, "jump_Å": 1.6, "through": "4 Ru, 1 Ta", "top_eV": 2.16}, {"from": "3 Ru, 3 Ta", "site_eV": 0.59, "jump_Å": 1.1, "through": "1 Ru, 3 Ta", "top_eV": 0.88}, {"from": "1 Ru, 4 Ta", "site_eV": 0.83, "jump_Å": 0.9, "through": "1 Ru, 3 Ta", "top_eV": 0.88}, {"from": "2 Ru, 3 Ta", "site_eV": 0.53, "jump_Å": 0.4, "through": "2 Ru, 3 Ta", "top_eV": 1.47}, {"from": "2 Ru, 3 Ta", "site_eV": 1.63, "jump_Å": 1.4, "through": "2 Ru, 3 Ta", "top_eV": 2.09}, {"from": "2 Ru, 4 Ta", "site_eV": 2.02, "jump_Å": 1.0, "through": "2 Ru, 3 Ta", "top_eV": 2.03}, {"from": "3 Ru, 2 Ta", "site_eV": 1.83, "jump_Å": 1.6, "through": "2 Ru, 2 Ta", "top_eV": 1.82}, {"from": "2 Ru, 2 Ta", "site_eV": 0.74, "jump_Å": 0.4, "saddle": "none on the potential"}, {"from": "2 Ru, 2 Ta", "site_eV": 0.23, "jump_Å": 3.2, "through": "2 Ru, 3 Ta", "rough_path's_top_eV": 2.24}, {"from": "1 Ru, 3 Ta", "site_eV": 0.91, "jump_Å": 1.5, "through": "1 Ru, 2 Ta", "top_eV": 1.14}, {"from": "3 Ru, 2 Ta", "site_eV": 0.73, "jump_Å": 1.5, "through": "3 Ru, 2 Ta", "top_eV": 1.22}, {"from": "3 Ru, 3 Ta", "site_eV": 1.1, "jump_Å": 1.3, "through": "3 Ru, 3 Ta", "top_eV": 1.78}, {"from": "1 Ru, 3 Ta", "site_eV": 1.3, "jump_Å": 1.4, "through": "3 Ta", "top_eV": 2.01}, {"from": "1 Ru, 4 Ta", "site_eV": 0.68, "jump_Å": 1.1, "through": "2 Ru, 4 Ta", "top_eV": 1.4}, {"from": "2 Ru, 4 Ta", "site_eV": 1.42, "jump_Å": 0.1, "through": "2 Ru, 4 Ta", "top_eV": 1.46}, {"from": "2 Ru, 4 Ta", "site_eV": 0.96, "jump_Å": 1.6, "through": "1 Ru, 3 Ta", "top_eV": 2.13}, {"from": "1 Ru, 4 Ta", "site_eV": 1.7, "jump_Å": 1.2, "through": "1 Ru, 3 Ta", "top_eV": 1.73}, {"from": "2 Ru, 4 Ta", "site_eV": 0.6, "jump_Å": 1.2, "through": "2 Ru, 3 Ta", "top_eV": 0.69}, {"from": "2 Ru, 3 Ta", "site_eV": 0.48, "jump_Å": 1.6, "through": "2 Ru, 4 Ta", "top_eV": 0.91}, {"from": "2 Ru, 4 Ta", "site_eV": 0.77, "jump_Å": 2.4, "through": "3 Ta", "top_eV": 2.07}, {"from": "2 Ru, 3 Ta", "site_eV": 0.68, "jump_Å": 1.5, "through": "2 Ru, 2 Ta", "top_eV": 1.45}, {"from": "3 Ru, 2 Ta", "site_eV": 1.21, "jump_Å": 1.7, "through": "3 Ru, 2 Ta", "top_eV": 2.14}, {"from": "3 Ru, 2 Ta", "site_eV": 1.92, "jump_Å": 1.9, "through": "2 Ru, 2 Ta", "top_eV": 2.28}, {"from": "1 Ru, 3 Ta", "site_eV": 1.45, "jump_Å": 0.4, "through": "1 Ru, 3 Ta", "top_eV": 1.38}, {"from": "1 Ru, 4 Ta", "site_eV": 1.32, "jump_Å": 0.9, "through": "1 Ru, 4 Ta", "top_eV": 1.43}, {"from": "3 Ru, 3 Ta", "site_eV": 1.18, "jump_Å": 0.3, "through": "2 Ru, 3 Ta", "top_eV": 1.17}, {"from": "2 Ru, 3 Ta", "site_eV": 1.04, "jump_Å": 0.0, "through": "2 Ru, 3 Ta", "top_eV": 1.21}]}}}, "cell 3": {"search": "On the potential, 220 starts, 100 shakes of the lower sites and 404 rough paths gave sites at 164 places over 1 Å apart, and 56 saddles. No saddles were found to join 4 of the paths that were refined, which count by their highest points.", "solution_energy_eV": {"r²SCAN": -1.46, "PBEsol": -1.43, "RPBE": -0.77}, "activation_energy_of_permeation_eV": {"r²SCAN": 0.96, "PBEsol": 0.64, "RPBE": 1.34}, "activation_energy_of_diffusion_eV": {"r²SCAN": 2.41, "PBEsol": 2.07, "RPBE": 2.11}, "r²SCAN": {"lowest_site": {"neighbours_Å": "Ru 2.00, Ta 2.04, Ta 2.05, Ta 2.06", "charge_e": -1.44, "cell's_moment_μB": {"with_the_guest": 0.0, "glass_alone": 0.0}, "wavenumbers_per_cm": "483, 571, 634", "partial_volume_Å³": 5.3, "estimated_change_at_a_relaxed_volume_eV": -0.05, "host's_largest_move_Å": "Ru 0.61", "without_the_guest": "the glass relaxes back", "atoms_near": "Ru -0.28 -0.97 1.73; Ta -0.26 -1.66 -1.15; Ta 1.66 1.01 -0.65; Ta -1.75 0.98 -0.44; N 0.94 0.55 2.52; N -2.35 -1.16 -0.86; Ru 0.03 2.93 -0.28; N 2.90 -0.74 0.18; Ru 1.81 -2.50 0.81; Ta -0.84 1.78 2.65; Ru 2.47 -1.52 -1.61; Ru 1.67 2.36 1.77"}, "highest_saddle": {"neighbours_Å": "Ta 2.00, Ru 2.08, Ru 2.08, Ta 2.32, Ta 2.35", "charge_e": -1.3, "cell's_moment_μB": {"with_the_guest": 0.0, "glass_alone": 0.0}, "wavenumbers_per_cm": "169, 469, 604", "partial_volume_Å³": 6.0, "estimated_change_at_a_relaxed_volume_eV": -0.05, "host's_largest_move_Å": "Ru 0.54", "without_the_guest": "the glass relaxes back", "atoms_near": "Ta 1.51 -1.20 -0.52; Ru -1.47 -1.39 0.51; Ru 0.31 1.05 -1.77; Ta -0.05 0.62 2.23; Ta -2.08 0.54 -0.94; N -1.63 1.42 1.16; Ru 1.54 1.89 0.57; Ru -0.71 2.84 -0.02; Ru 0.78 -2.00 2.20; Ta -0.89 -2.00 -2.28; Ru 2.89 -0.19 1.34"}, "total_energies_over_the_lowest_site's_on_the_searches'_settings_eV": {"an_even_sample_of_the_places": [["1 Ru, 3 Ta", 1.1], ["3 Ru, 2 Ta", 1.53], ["2 Ru, 3 Ta", 1.69], ["4 Ru, 1 Ta", 1.96], ["2 Ru, 3 Ta", 2.03], ["2 Ru, 2 Ta", 2.04], ["1 N, 1 Ru, 4 Ta", 3.06], ["1 N, 1 Ru, 3 Ta", 3.65], ["1 N, 1 Ru, 3 Ta", 3.68], ["1 N, 1 Ru, 3 Ta", 4.22]], "one_period_of_the_chain": [{"from": "4 Ru, 2 Ta", "site_eV": 1.13, "jump_Å": 2.3, "through": "2 Ru, 3 Ta", "converged_saddle_eV": 2.28}, {"from": "2 Ru, 3 Ta", "site_eV": 1.05, "jump_Å": 2.4, "through": "2 Ru, 3 Ta", "top_eV": 2.02}, {"from": "1 Ru, 3 Ta", "site_eV": 1.54, "jump_Å": 1.8, "through": "1 Ru, 2 Ta", "top_eV": 2.09}, {"from": "4 Ru, 2 Ta", "site_eV": 0.86, "jump_Å": 2.1, "through": "3 Ru, 2 Ta", "top_eV": 1.96}, {"from": "3 Ru, 2 Ta", "site_eV": 1.53, "jump_Å": 0.5, "through": "4 Ru, 3 Ta", "top_eV": 1.45}, {"from": "3 Ru, 3 Ta", "site_eV": 1.33, "jump_Å": 0.8, "through": "2 Ru, 3 Ta", "top_eV": 1.55}, {"from": "3 Ru, 3 Ta", "site_eV": 1.63, "jump_Å": 1.1, "through": "2 Ru, 3 Ta", "top_eV": 1.71}, {"from": "2 Ru, 3 Ta", "site_eV": 1.54, "jump_Å": 2.8, "through": "2 Ru, 3 Ta", "rough_path's_top_eV": 1.91}, {"from": "3 Ru, 2 Ta", "site_eV": 0.79, "jump_Å": 1.5, "through": "2 Ru, 2 Ta", "top_eV": 1.31}, {"from": "2 Ru, 3 Ta", "site_eV": 1.18, "jump_Å": 0.8, "saddle": "none on the potential"}, {"from": "2 Ru, 4 Ta", "site_eV": 0.35, "jump_Å": 1.9, "through": "3 Ta", "top_eV": 1.16}, {"from": "1 Ru, 3 Ta", "site_eV": 0.17, "jump_Å": 2.5, "through": "1 Ru, 2 Ta", "top_eV": 2.18}, {"from": "2 Ru, 3 Ta", "site_eV": 1.02, "jump_Å": 1.4, "through": "2 Ru, 2 Ta", "top_eV": 2.02}, {"from": "3 Ru, 2 Ta", "site_eV": 1.92, "jump_Å": 1.2, "through": "3 Ru, 2 Ta", "top_eV": 2.34}, {"from": "3 Ru, 2 Ta", "site_eV": 2.16, "jump_Å": 2.4, "through": "3 Ru, 1 Ta", "top_eV": 2.4}, {"from": "3 Ru, 2 Ta", "site_eV": 1.23, "jump_Å": 1.5, "through": "3 Ru, 3 Ta", "top_eV": 2.17}, {"from": "3 Ru, 2 Ta", "site_eV": 2.2, "jump_Å": 1.1, "through": "2 Ru, 2 Ta", "top_eV": 2.33}]}}}}, "doubts": ["The chain is one on which the added N atom itself travels. Trading places with the host's own N wasn't searched, and may be easier."], "run_times": ["r²SCAN relaxation of the glass alone, in VASP, 3 runs (108 atoms): 524 to 730 s each on 16 vCPUs (AMD EPYC, Intel Xeon).", "a map of the guest's sites and hops on the learned potential PET-MAD-S 1.6, 3 runs (109 atoms): 2,181 to 4,643 s each on 32 vCPUs (AMD EPYC, Intel Xeon).", "r²SCAN single points, relaxations and vibrations at the guest's sites, in VASP, 3 runs (109 atoms): 2,713 to 5,596 s each on 32 vCPUs (AMD EPYC, Intel Xeon).", "final r²SCAN single point without spin, in VASP, 9 runs (108 to 109 atoms): 981 to 1,997 s each on 32 vCPUs (AMD EPYC, Intel Xeon).", "final r²SCAN single point with spin, in VASP, 3 runs (108 atoms): 2,954 to 3,431 s each on 32 vCPUs (AMD EPYC, Intel Xeon).", "r²SCAN single points with and without spin, in VASP, 6 runs (109 atoms): 708 to 1,368 s each on 16 vCPUs (AMD EPYC, Intel Xeon).", "final PBEsol single point without spin, in VASP, 9 runs (108 to 109 atoms): 332 to 919 s each on 32 vCPUs (AMD EPYC, Intel Xeon).", "final RPBE single point without spin, in VASP, 9 runs (108 to 109 atoms): 515 to 875 s each on 32 vCPUs (AMD EPYC, Intel Xeon).", "r²SCAN relaxation of the glass with its guest taken out, in VASP, 6 runs (108 atoms): 801 to 1,153 s each on 16 vCPUs (AMD EPYC, Intel Xeon).", "r²SCAN single points, saddles and vibrations along the guest's chains of hops, in VASP, 3 runs (109 atoms): 3,954 to 14,794 s each on 32 vCPUs (AMD EPYC, Intel Xeon).", "r²SCAN single points of the guest's gas or crystal, in VASP (2 atoms): 238 s on 16 vCPUs (Intel Xeon).", "PBEsol single points of the guest's gas or crystal, in VASP (2 atoms): 214 s on 16 vCPUs (AMD EPYC).", "RPBE single points of the guest's gas or crystal, in VASP (2 atoms): 328 s on 16 vCPUs (AMD EPYC)."]}